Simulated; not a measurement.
{"material": "ScSe on InAs(001)", "family": "metallic compounds on III–V and II–VI semiconductors", "design": {"semiconductor": "InAs", "face": "(001)", "contact": "ScSe"}, "name": "ScSe on InAs(001)", "semiconductor": "InAs", "semiconductor_face": "(001)", "contact": "ScSe", "contact_structure": "relaxed from COD 1537916", "contact_space_group": "Fm-3m", "spin": "none, so any magnetic order is left out", "terminating_element": null, "segregated_element": null, "method": "Periodic cells of alternating semiconductor and contact, each with two interfaces and its own orientation of the contact, which takes the strain. The learned potential PET-MAD chose each cell's endings and arrangement. Our DFT code then relaxed all but the semiconductor's middle in r²SCAN (PAW, 480 eV). A barrier joins r²SCAN's Fermi level to the bulk's HSE06 band edges through the electrostatic potential in that middle, with spin–orbit coupling in the valence edge. It and the interface energy are means of the cell's two interfaces. The interface energy is against the bulk semiconductor and the strained contact, whose strain energy is the learned potential's, at the chemical potentials given, which are in the middle of any range that is left free, and against the pure element for any added atoms. That with no reservoir has each cell at the potentials that favour it least, of those that the two crystals allow. A relaxation has settled once its forces are under 0.12 eV/Å and the next step promises under 0.03 eV, or once they are under 0.35 eV/Å and two steps have gained under 0.03 eV.", "check_against_measurements": {"summary": "This method failed its comparison with measurements on such contacts. Against 47 published barriers of cleanly laid contacts on III–V crystals, nearly all pure metals and two on an antimony-covered face, it was 0.30 eV off (root mean square), and 0.19 eV too low on average. The difference between two contacts on one crystal was 0.22 eV off, which is worse than the 0.17 eV of predicting none, though the difference between two semiconductors under one metal did beat that. These compounds, the ordered alloys and interface energies are unchecked. So these values are this method's, and aren't known to be a real contact's.", "properties": {}}, "notes": ["with one cell, the barrier is that of the arrangement found, and another search could give a different one", "arsenic's chemical potential is against its layers as r²SCAN relaxed them, which lie much further apart than in grey arsenic", "every interface is clean and at 0 K; the search lets the outer 3 to 4 Å of each crystal mix, which for a reactive metal can take up most or all of the contact, as that may be only 11 Å thick", "the search is short and can miss the lowest arrangement, and the barriers have no image lowering or band bending", "the k-mesh is shifted to leave out the zone's centre, so states at a band's very edge aren't sampled; a negative barrier means that the Fermi level lies in the band, and its size is rough", "VASP supplied the band edges' small steps from the k-mesh to the true extrema, and the spin–orbit shift"], "caution": "Some of these results are doubtful; see the notes after them.", "electron_barrier_eV": -0.32, "hole_barrier_eV": 0.57, "hse06_band_gap_eV": 0.25, "interface_energy_J_per_m2": 0.11, "interface_energy_with_no_reservoir_J_per_m2": 0.63, "values_are": "means over the cells", "cells_without_a_result": 0, "barrier_standard_error_eV": 0.16, "barrier_standard_error_is": "from the difference between a cell's two interfaces", "chemical_potentials_against_the_elements_eV": {"In": -0.39, "As": -0.39, "Sc": -1.82, "Se": -1.82}, "cells": [{"contact_face": "(100)", "contact_strains_percent": [0.1, 0.1], "area_angstrom2": 74.6, "formula": "As36In33Sc28Se30", "electron_barrier_eV": -0.32, "hole_barrier_eV": 0.57, "interface_energy_J_per_m2": 0.11, "rough_electron_barriers_at_the_semiconductors_upper_and_lower_faces_from_the_field_in_its_middle_eV": [-0.16, -0.48], "k_mesh": [4, 4, 1], "largest_force_eV_per_angstrom": 0.099, "relaxation_settled": true, "thickest_mixed_layer_angstrom": 0.0, "contact_atoms": 58, "contact_atoms_over_3.6_angstrom_from_the_semiconductors": 43, "structure_from_the_learned_potential": {"lattice_angstrom": [[8.638, 0.0, 0.0], [0.0, 8.638, 0.0], [4.008, -1.065, 43.962]], "species": ["Se", "Se", "Se", "Se", "Se", "Sc", "Sc", "Sc", "Sc", "Sc", "Se", "Se", "Se", "Se", "Se", "Sc", "Sc", "Sc", "Sc", "As", "As", "As", "As", "In", "In", "In", "In", "As", "As", "As", "As", "In", "In", "In", "In", "As", "As", "As", "As", "In", "In", "In", "In", "As", "As", "As", "As", "In", "In", "In", "In", "As", "As", "As", "As", "In", "In", "In", "In", "As", "As", "As", "As", "In", "In", "In", "In", "As", "As", "As", "As", "In", "In", "In", "In", "As", "As", "As", "As", "In", "In", "In", "In", "As", "As", "As", "As", "In", "Sc", "Sc", "Sc", "Sc", "Se", "Se", "Se", "Se", "Se", "Sc", "Sc", "Sc", "Sc", "Sc", "Se", "Se", "Se", "Se", "Se", "Sc", "Sc", "Sc", "Sc", "Sc", "Se", "Se", "Se", "Se", "Se", "Sc", "Sc", "Sc", "Sc", "Sc", "Se", "Se", "Se", "Se", "Se"], "cartesian_positions_angstrom": [[0.007, 4.316, -18.6], [6.929, 7.76, -18.552], [1.725, 0.87, -18.558], [5.152, 2.585, -18.538], [3.5, 6.046, -18.543], [2.564, 3.464, -18.563], [6.092, 5.167, -18.57], [7.77, 1.712, -18.57], [0.886, 6.922, -18.569], [4.33, -0.002, -18.443], [7.591, 1.821, -15.924], [1.062, 6.811, -15.922], [6.133, 5.031, -15.9], [2.517, 3.599, -15.895], [4.342, -0.008, -15.778], [3.682, 6.085, -15.595], [4.967, 2.55, -15.592], [0.004, 4.313, -14.863], [8.632, 8.631, -14.279], [0.242, 2.305, -12.976], [8.402, 6.317, -12.978], [4.45, 3.055, -12.938], [4.193, 5.565, -12.942], [2.01, 6.27, -11.478], [6.636, 2.356, -11.474], [6.318, 6.367, -11.391], [2.322, 2.253, -11.387], [6.421, 0.051, -10.092], [2.22, 8.57, -10.09], [2.136, 4.294, -9.752], [6.505, 4.332, -9.749], [8.638, -0.004, -8.56], [4.32, 8.633, -8.464], [4.319, 4.315, -8.297], [0.001, 4.315, -8.239], [4.326, 6.514, -6.864], [4.313, 2.114, -6.864], [0.004, 6.549, -6.877], [-0.002, 2.08, -6.878], [6.478, 2.16, -5.344], [6.478, 6.478, -5.344], [2.16, 2.16, -5.344], [2.16, 6.478, -5.344], [6.478, 4.319, -3.818], [6.478, 0.0, -3.818], [2.16, 4.319, -3.818], [2.16, 0.0, -3.818], [0.0, 0.0, -2.29], [0.0, 4.319, -2.29], [4.319, 0.0, -2.29], [4.319, 4.319, -2.29], [0.0, 2.16, -0.764], [0.0, 6.478, -0.764], [4.319, 2.16, -0.764], [4.319, 6.478, -0.764], [2.16, 6.478, 0.764], [2.16, 2.16, 0.764], [6.478, 6.478, 0.764], [6.478, 2.16, 0.764], [2.16, 0.0, 2.29], [2.16, 4.319, 2.29], [6.478, 0.0, 2.29], [6.478, 4.319, 2.29], [4.319, 4.319, 3.818], [4.319, 0.0, 3.818], [0.0, 4.319, 3.818], [0.0, 0.0, 3.818], [4.319, 6.478, 5.344], [4.319, 2.16, 5.344], [0.0, 6.478, 5.344], [0.0, 2.16, 5.344], [6.476, 2.129, 6.842], [6.475, 6.513, 6.834], [2.161, 2.187, 6.905], [2.162, 6.484, 6.899], [6.4, 4.325, 8.286], [6.515, 8.63, 8.381], [2.213, 8.646, 8.433], [2.13, 4.344, 8.472], [8.476, 4.416, 9.856], [0.028, 0.167, 9.925], [4.394, 8.499, 9.958], [4.367, 4.116, 9.944], [8.404, 6.667, 11.458], [8.508, 2.345, 11.455], [4.53, 6.286, 11.482], [4.469, 1.964, 11.523], [2.042, 5.426, 12.233], [2.19, 2.482, 12.841], [6.54, 2.298, 13.366], [8.386, 7.342, 14.019], [4.801, 5.97, 14.091], [5.89, 8.427, 14.439], [7.33, 4.891, 14.472], [0.388, 1.366, 14.546], [4.153, 3.349, 14.552], [2.33, 6.911, 14.626], [7.462, 4.937, 17.143], [5.756, 8.447, 17.146], [0.567, 1.494, 17.168], [4.015, 3.255, 17.166], [2.282, 6.69, 17.212], [4.882, 5.861, 17.193], [1.415, 4.092, 17.194], [8.324, 7.528, 17.213], [3.163, 0.665, 17.219], [6.607, 2.37, 17.251], [6.608, 2.374, 19.981], [3.163, 0.659, 19.96], [8.335, 7.552, 19.99], [4.883, 5.847, 19.96], [1.422, 4.108, 19.952], [2.286, 6.701, 19.941], [7.464, 4.968, 19.914], [4.016, 3.256, 19.917], [0.56, 1.507, 19.929], [5.749, 8.425, 19.912], [4.017, 3.248, 22.63], [0.552, 1.515, 22.646], [5.741, 8.44, 22.644], [2.293, 6.695, 22.658], [7.486, 4.979, 22.634], [8.332, 7.566, 22.724], [4.889, 5.84, 22.671], [1.422, 4.103, 22.671], [6.607, 2.392, 22.683], [3.141, 0.655, 22.674]]}, "structure_relaxed_in_r2scan": {"lattice_angstrom": [[8.638, 0.0, 0.0], [0.0, 8.638, 0.0], [4.01, -1.068, 44.02]], "species": ["Se", "Se", "Se", "Se", "Se", "Sc", "Sc", "Sc", "Sc", "Sc", "Se", "Se", "Se", "Se", "Se", "Sc", "Sc", "Sc", "Sc", "As", "As", "As", "As", "In", "In", "In", "In", "As", "As", "As", "As", "In", "In", "In", "In", "As", "As", "As", "As", "In", "In", "In", "In", "As", "As", "As", "As", "In", "In", "In", "In", "As", "As", "As", "As", "In", "In", "In", "In", "As", "As", "As", "As", "In", "In", "In", "In", "As", "As", "As", "As", "In", "In", "In", "In", "As", "As", "As", "As", "In", "In", "In", "In", "As", "As", "As", "As", "In", "Sc", "Sc", "Sc", "Sc", "Se", "Se", "Se", "Se", "Se", "Sc", "Sc", "Sc", "Sc", "Sc", "Se", "Se", "Se", "Se", "Se", "Sc", "Sc", "Sc", "Sc", "Sc", "Se", "Se", "Se", "Se", "Se", "Sc", "Sc", "Sc", "Sc", "Sc", "Se", "Se", "Se", "Se", "Se"], "cartesian_positions_angstrom": [[0.006, 4.315, -18.626], [6.921, 7.768, -18.591], [1.729, 0.862, -18.603], [5.155, 2.587, -18.548], [3.496, 6.044, -18.555], [2.553, 3.448, -18.54], [6.098, 5.181, -18.547], [7.774, 1.706, -18.577], [0.874, 6.925, -18.574], [4.327, -0.003, -18.391], [7.601, 1.834, -15.934], [1.051, 6.795, -15.935], [6.134, 5.044, -15.883], [2.516, 3.587, -15.88], [4.319, -0.003, -15.729], [3.673, 6.081, -15.638], [4.979, 2.549, -15.639], [0.005, 4.315, -14.906], [8.646, 8.635, -14.324], [0.228, 2.312, -12.982], [8.417, 6.32, -12.984], [4.45, 3.062, -12.956], [4.196, 5.566, -12.956], [2.018, 6.276, -11.493], [6.626, 2.354, -11.492], [6.326, 6.36, -11.42], [2.319, 2.27, -11.418], [6.41, 0.048, -10.098], [2.232, 8.582, -10.097], [2.13, 4.302, -9.765], [6.512, 4.33, -9.764], [8.639, -0.003, -8.58], [4.321, 8.635, -8.455], [4.321, 4.316, -8.317], [0.002, 4.317, -8.243], [4.327, 6.512, -6.869], [4.312, 2.121, -6.869], [0.004, 6.558, -6.885], [-0.004, 2.075, -6.885], [6.478, 2.16, -5.344], [6.478, 6.478, -5.344], [2.16, 2.16, -5.344], [2.16, 6.478, -5.344], [6.478, 4.319, -3.818], [6.478, 0.0, -3.818], [2.16, 4.319, -3.818], [2.16, 0.0, -3.818], [0.0, 0.0, -2.29], [0.0, 4.319, -2.29], [4.319, 0.0, -2.29], [4.319, 4.319, -2.29], [0.0, 2.16, -0.764], [0.0, 6.478, -0.764], [4.319, 2.16, -0.764], [4.319, 6.478, -0.764], [2.16, 6.478, 0.764], [2.16, 2.16, 0.764], [6.478, 6.478, 0.764], [6.478, 2.16, 0.764], [2.16, 0.0, 2.29], [2.16, 4.319, 2.29], [6.478, 0.0, 2.29], [6.478, 4.319, 2.29], [4.319, 4.319, 3.818], [4.319, 0.0, 3.818], [0.0, 4.319, 3.818], [0.0, 0.0, 3.818], [4.319, 6.478, 5.344], [4.319, 2.16, 5.344], [0.0, 6.478, 5.344], [0.0, 2.16, 5.344], [6.478, 2.129, 6.853], [6.475, 6.52, 6.843], [2.161, 2.182, 6.91], [2.163, 6.479, 6.908], [6.393, 4.33, 8.286], [6.523, 8.635, 8.391], [2.216, 8.649, 8.434], [2.129, 4.337, 8.474], [8.465, 4.425, 9.866], [0.041, 0.163, 9.944], [4.399, 8.517, 9.969], [4.367, 4.13, 9.964], [8.462, 6.657, 11.464], [8.489, 2.352, 11.45], [4.508, 6.316, 11.469], [4.493, 1.972, 11.528], [2.057, 5.34, 12.226], [2.184, 2.461, 12.832], [6.545, 2.291, 13.37], [8.39, 7.347, 13.997], [4.8, 5.965, 14.055], [5.884, 8.41, 14.417], [7.332, 4.892, 14.441], [0.375, 1.355, 14.541], [4.155, 3.349, 14.538], [2.323, 6.887, 14.603], [7.464, 4.933, 17.074], [5.745, 8.453, 17.085], [0.566, 1.505, 17.133], [4.014, 3.242, 17.12], [2.282, 6.689, 17.156], [4.883, 5.858, 17.222], [1.419, 4.092, 17.247], [8.323, 7.529, 17.25], [3.157, 0.66, 17.262], [6.607, 2.373, 17.288], [6.605, 2.363, 20.039], [3.156, 0.658, 20.021], [8.332, 7.547, 20.052], [4.885, 5.854, 20.023], [1.416, 4.11, 20.024], [2.285, 6.7, 19.935], [7.464, 4.963, 19.91], [4.016, 3.255, 19.913], [0.56, 1.505, 19.93], [5.75, 8.426, 19.904], [4.015, 3.248, 22.639], [0.551, 1.51, 22.662], [5.73, 8.444, 22.638], [2.297, 6.685, 22.656], [7.487, 4.978, 22.647], [8.332, 7.564, 22.78], [4.892, 5.836, 22.719], [1.426, 4.099, 22.726], [6.606, 2.393, 22.735], [3.142, 0.654, 22.719]]}}], "notes_on_the_results": {"notes": ["in cell 1 the two interfaces together are rich in the semiconductor's anions, as the search could choose among a face's endings and add atoms; a real contact with fewer to draw on could have another barrier", "at electron barriers under 0.11 eV the Fermi level is inside r²SCAN's own conduction band, whose electrons may hold the barrier up", "the search could add or remove atoms at the chemical potentials given, as if from a reservoir, and the interface energy includes what that gained; had the two crystals been their only source, with pure elements left over, the same cells would give 0.63 J/m², or less if those elements reacted in turn"]}, "run_times": ["structure search with the learned potential PET-MAD (127 atoms): 472 s on 16 vCPUs (AMD EPYC).", "r²SCAN relaxation in our DFT code (127 atoms): 186 s on 16 vCPUs (AMD EPYC).", "r²SCAN single point in our DFT code (127 atoms): 292 s on 60 vCPUs (AMD EPYC)."]}